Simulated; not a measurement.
{"formula": "Sr8AgIn2", "space_group": "C2/m", "property": "orbital make-up of the electronic states", "method": {"name": "r²SCAN, with Löwdin's projections of the states", "program": "our DFT code", "known_error": "In our tests on 61 crystals, our DFT code and VASP agreed within 0.05 eV on a centre and 1 point on a share nine times in ten, but another choice of orbitals often changes a share by 10 to 60% of itself, and typically moves a centre by 0.1 eV, or by 0.3 for an early metal's d and 0.7 for a metal's p."}, "notes": ["Our DFT code projects the states on free atoms' orbitals, made orthogonal by Löwdin's method, and our own script averages over energy, so counts and shares are approximate.", "A shell's centre is the mean energy of the middle 80% of its filled states, over all its element's atoms, and its marks are the means around their 10% and 90% points. Its count includes its share of the bonds, so a formally empty shell has one too.", "Energies are from the Fermi level, and states are counted down to −12 eV, or −17 for In 5s and In 5p. A shell may have gaps between its marks, so its centre is a mean and needn't be a level. Weight in a distant band can pull a mark far out, and the centre too.", "Densities of states are of both spins, and are converged to about 5%, except beside narrow peaks and in dips. Those at the Fermi level are averaged over about 0.1 eV, so beside a steep edge they take in its tail.", "The rest of the states lies in shells that aren't named, such as most elements' outer s, or in no orbital, as between the atoms. Most metals' empty p shells aren't projected on, so their neighbours' counts and shares take in part of that weight.", "The empty d shell of Sr is projected on for the shares, and not for the counts.", "The d shell of Sr is wide enough to take in part of the neighbours' states, so its weight at the Fermi level can be too high.", "These states are calculated without spin–orbit coupling, which would split In 5p."], "structure": {"cell": {"a": 20.586, "b": 5.732, "c": 7.998, "beta": 107.81}, "sites": [["Sr", "4i", 0.0966, 0, 0.4447], ["Sr", "4i", 0.1628, 0, 0.9601], ["Sr", "4i", 0.293, 0, 0.6925], ["Sr", "4i", 0.471, 0, 0.209], ["Ag", "2a", 0, 0, 0], ["In", "4i", 0.3173, 0, 0.2923]], "relaxed_in": "r²SCAN", "starting_structure": "a calculated one from the Alexandria database"}, "values": {"filled_shells": {"Ag 4d": {"electrons_per_atom": 9.9, "centre_eV": -4.62, "lower_mark_eV": -4.7, "upper_mark_eV": -4.6}, "In 5s": {"electrons_per_atom": 1.7, "centre_eV": -5.02, "lower_mark_eV": -5.4, "upper_mark_eV": -2.9}, "In 5p": {"electrons_per_atom": 3.8, "centre_eV": -0.88, "lower_mark_eV": -1.9, "upper_mark_eV": -0.2}}, "states_at_the_fermi_level_per_eV_per_atom": 0.52, "mean_states_per_eV_per_atom_in_ranges_from_the_fermi_level": {"−1.5 to 0 eV": 0.71, "−0.3 to 0 eV": 0.9, "0 to 0.3 eV": 0.33, "0 to 1.5 eV": 0.88}, "shares_at_the_fermi_level_percent": {"Sr 4d": 63, "In 5p": 19, "the rest": 18}, "states_at_the_fermi_level_per_eV_per_atom_of_its_element": {"Sr 4d": 0.45, "Ag 4d": 0.012, "In 5s": 0.01, "In 5p": 0.53}}, "ground_state": {"method": "r²SCAN", "program": "our DFT code", "energy_above_hull_meV_per_atom": null, "magnetic_order": "antiferromagnetic"}, "notes_on_the_results": {"notes": ["Within 1.5 eV of the Fermi level the density of states, per eV and atom and averaged over about 0.1 eV, is highest (1.50) at +1.40 eV. Within 1.5 eV of the Fermi level it is lowest (0.28) at +0.15 eV.", "The remaining notes are on the crystal's structure and ground state.", "The spin density's absolute value adds up to 2.05 μB per formula unit, and the moments within atomic spheres, without their signs, to 0.25. Before it's relaxed, this state lies 6.1 meV per atom below the one without spin. Another pattern of the spins is too close in energy to rank, so the pattern is in doubt, and with it the bands near the Fermi level. DFT often gives a metal weak moments that the real one lacks, so this one's may not be real.", "The energy above the hull has no value, since the competing phases weren't searched for spins that no one atom holds, which could lower them too."]}, "run_times": {"this_property": ["Our DFT code, r²SCAN single point with density of states, 4 runs (11 atoms, 245 k-points, 1,296-point k-mesh for the density of states, spin-polarised): 13 to 27 min each on 16 vCPUs (Intel Xeon), summing to 77 min.", "Of these, the runs added for the analysis of the shells (methods run: r²SCAN) used 11 vCPU-hours.", "Of these, the runs added for the analysis of the Fermi level (methods run: r²SCAN) used 9.6 vCPU-hours.", "A calculation may also rest on runs that weren't added for it."]}}